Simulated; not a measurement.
{"formula": "Mg2Al3CrS8", "space_group": "R-3m", "property": "dielectric response", "method": {"name": "r²SCAN finite displacements for the vibrations and the Born charges, by forces and Berry phases, and HSE06 perturbation theory for the electronic permittivity, at 0 K, in its magnetic order", "program": "dft", "known_error": "In our tests of this method on magnetic insulators in which HSE06 gave a value, most of them with a U, the electronic permittivity was typically 5% from the measured one (12 crystals, whose mean errors reached 10%), and the static one typically 7% (15, many measured at room temperature, whose mean errors reached 21%)."}, "notes": ["Perturbation theory here doesn't take r²SCAN with spin, so the electronic permittivity is HSE06's, on the same structure.", "The indices and the reflectance, at normal incidence, hold well below the gap and above the vibrations, and the polarisability is by Clausius and Mossotti's relation. A single permittivity is a mean over directions, and the single index and the reflectance follow from the mean electronic permittivity. The principal indices are listed lowest first, and the birefringence is their spread.", "Tensors have x along a and y in the plane of a and b, and a Born tensor is that of the atom at its site's listed position, with a row for each direction of the field. An element's sites are numbered in the structure's order.", "The listed frequencies are harmonic, at Γ and transverse, with each degenerate set given once. Stability away from Γ wasn't calculated.", "The remaining notes are on the crystal's structure and ground state.", "r²SCAN can choose the wrong magnetic order, or give one to a crystal that really has none."], "caution": "The crystal's structure or ground state is in some doubt; see the notes after the results.", "structure": {"cell": {"a": 7.184, "c": 17.699}, "sites": [["Mg", "6c", 0, 0, 0.3742], ["Al", "9d", 0.5, 0, 0.5], ["Cr", "3a", 0, 0, 0], ["S", "6c", 0, 0, 0.238], ["S", "18h", 0.1507, 0.8493, 0.0876]], "relaxed_in": "r²SCAN", "starting_structure": "a calculated one from the Materials Project"}, "values": {"static_permittivity": 9.82, "electronic_permittivity": 5.41, "ionic_permittivity": 4.41, "refractive_index": 2.33, "principal_refractive_indices": [2.293, 2.293, 2.388], "birefringence": 0.095, "reflectance_below_the_gap": 0.159, "electronic_polarisability_Å3_per_formula_unit": 37.5, "static_permittivity_tensor": [[9.66, 0, 0], [0, 9.66, 0], [0, 0, 10.2]], "electronic_permittivity_tensor": [[5.26, 0, 0], [0, 5.26, 0], [0, 0, 5.7]], "born_charges_e": [{"site": "Mg", "mean": 2.24, "tensor": [[2.36, 0, 0], [0, 2.36, 0], [0, 0, 2.0]]}, {"site": "Al", "mean": 2.97, "tensor": [[2.0, 0, 0], [0, 3.96, -0.64], [0, -0.75, 2.96]]}, {"site": "Cr", "mean": 2.0, "tensor": [[1.41, 0, 0], [0, 1.41, 0], [0, 0, 3.16]]}, {"site": "S1", "mean": -2.05, "tensor": [[-1.93, 0, 0], [0, -1.93, 0], [0, 0, -2.29]]}, {"site": "S2", "mean": -1.88, "tensor": [[-1.95, 0.14, -0.01], [0.14, -1.79, 0], [-0.24, 0.14, -1.91]]}], "infrared_active_frequencies_cm-1": [138, 155, 156, 201, 290, 304, 311, 318, 344, 355, 375, 401, 406, 423], "permittivity_that_each_adds": [0.04, 0.12, 0.05, 0.04, 0.17, 0.88, 0.01, 1.91, 0.01, 0.44, 0.18, 0.28, 0.19, 0.1], "other_optical_frequencies_cm-1": [140, 182, 183, 188, 194, 231, 289, 295, 299, 382, 384, 400], "highest_polar_longitudinal_frequency_cm-1": 473}, "ground_state": {"method": "r²SCAN", "program": "dft", "energy_above_hull_meV_per_atom": 12, "magnetic_order": "antiferromagnetic"}, "notes_on_the_results": {"notes": ["Of the 4.41 that the ions add to the mean permittivity, 1.91 comes from the vibration at 318 cm⁻¹ (kinetic energy 53% Al and 38% S), 0.88 from that at 304 cm⁻¹ (48% Cr and 43% S) and 0.44 from that at 355 cm⁻¹ (50% Mg, 33% Al and 12% S). The lowest vibration that adds 0.1 or more is at 155 cm⁻¹ (40% S, 31% Mg and 23% Cr), and adds 0.12. The polar vibrations' mean frequency, weighted by what each adds and taken over inverse squares, is 306 cm⁻¹.", "The lowest optical vibration's kinetic energy is 48% S, 29% Al and 24% Cr, and the highest one's 71% Al and 29% S.", "The structure's symmetry forbids piezoelectricity.", "For comparison, the crystal was relaxed again and calculated wholly in PBEsol, with a U of 2.8 eV on Cr. Its volume there is 0.9% smaller. Its gap on the k-mesh is then 1.83 eV. That gives a mean electronic permittivity of 6.25 and a static one of 10.4, with the lowest vibration at 128 cm⁻¹. That relaxation, and any run in PBEsol with phonons or Berry phases, count in this record's times, but not in its values.", "The remaining notes are on the crystal's structure and ground state.", "Without a U, the gap in r²SCAN of a compound with moments on an open d shell can be several times too narrow."]}, "run_times": {"this_property": ["r²SCAN finite-difference Γ-point phonons with their ground state (28 atoms, 32 k-points, spin-polarised): 7.1 min on 16 vCPUs (Intel Xeon).", "r²SCAN single point with Berry-phase polarisation, 12 runs (28 atoms, 4×4×4 k-mesh, spin-polarised): 12 to 58 s each on 16 vCPUs, summing to 6.7 min.", "HSE06 single point (28 atoms, 16 k-points, spin-polarised): 18 s on 16 vCPUs (AMD EPYC).", "HSE06 DFPT permittivity and Born charges with their ground state (28 atoms, 16 k-points, further k-points of its own for the field's response, spin-polarised): 10 min on 32 vCPUs (Intel Xeon).", "PBEsol+U single point (28 atoms, 25 k-points, spin-polarised): 13 s on 4 vCPUs (AMD EPYC).", "PBEsol+U single point (28 atoms, 108 k-points, spin-polarised): 12 s on 16 vCPUs (AMD EPYC).", "PBEsol+U relaxation (28 atoms, 25 k-points, spin-polarised, 5 steps): 9 s on 16 vCPUs (AMD EPYC).", "PBEsol+U single point with band energies, 3 runs (28 atoms, 108 k-points, spin-polarised): from 17 s (bands at 22 k-points) to 20 s (bands at 20 k-points) on 16 vCPUs (AMD EPYC), summing to 55 s.", "PBEsol+U DFPT Γ-point phonons, permittivity and Born charges with their ground state (28 atoms, 32 k-points, further k-points of its own for the field's response, spin-polarised): 3.2 min on 16 vCPUs (Intel Xeon).", "Together these used 10 vCPU-hours."]}}